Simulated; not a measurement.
{"formula": "MnMoO4", "space_group": "C2/m", "property": "relaxed structure and ground state", "method": {"name": "revPBE+D3", "program": "dft", "in_general": "The crystal is relaxed with density functional theory in a plane-wave PAW code, using revPBE+D3, with spin. That is revPBE, a GGA functional, with the D3(BJ) correction for dispersion forces. DFT starts from a learned potential's guess (PET-MAD or PET-OMat) where that lies near the starting structure, and from the starting structure too where the guess goes far. A few collinear magnetic orders are tried wherever a moment survives, and the relaxation keeps the starting symmetry unless such an order lowers it. All this is at 0 K, for perfectly ordered crystals, without zero-point energy, spin–orbit coupling or a Hubbard U."}, "caution": "Some of these results are doubtful; see the notes after them.", "structure": {"cell": {"a": 10.464, "b": 9.457, "c": 7.132, "beta": 106.82}, "sites": [["Mn", "4g", 0, 0.1841, 0], ["Mn", "4i", 0.2063, 0, 0.3634], ["Mo", "4h", 0, 0.2498, 0.5], ["Mo", "4i", 0.2694, 0, 0.9055], ["O", "4i", 0.1409, 0, 0.037], ["O", "4i", 0.1981, 0, 0.6477], ["O", "8j", 0.043, 0.1525, 0.3065], ["O", "8j", 0.1357, 0.3452, 0.0286], ["O", "8j", 0.1405, 0.3544, 0.6103]], "relaxed_in": "revPBE+D3", "starting_structure": "a measured one from the Crystallography Open Database", "before_relaxation": {"space_group": "C2/m", "cell": {"a": 10.469, "b": 9.516, "c": 7.143, "beta": 106.28}, "sites": [["Mn", "4g", 0, 0.183, 0], ["Mn", "4i", 0.2047, 0, 0.3613], ["Mo", "4h", 0, 0.2516, 0.5], ["Mo", "4i", 0.2707, 0, 0.905], ["O", "4i", 0.1413, 0, 0.0365], ["O", "4i", 0.2029, 0, 0.6534], ["O", "8j", 0.0416, 0.1545, 0.3096], ["O", "8j", 0.1355, 0.3496, 0.0302], ["O", "8j", 0.1369, 0.3548, 0.6083]]}}, "values": {"volume_Å3_per_atom": 14.07, "density_g_per_cm3": 4.23, "formation_energy_eV_per_atom": -1.819, "band_gap_eV": 1.25, "least_direct_gap_eV": 1.31, "magnetic_order": "antiferromagnetic", "net_spin_moment_μB_per_formula_unit": 0.0, "largest_atomic_spin_moment_μB": 3.94}, "measured": ["Measured at an unlisted temperature: a = 10.469 Å, b = 9.516 Å, c = 7.143 Å and β = 106.28° (Abrahams and Reddy, Journal of Chemical Physics 43, 2533, 1965; COD 1527061). The relaxed volume is 1.1% smaller. In the measured cell, the relaxed fractional coordinates put every atom within 0.06 Å of its measured place."], "notes_on_the_results": {"notes": ["Relaxed MnMoO₄: space group C2/m, 24 atoms in the primitive cell, 14.07 Å³ per atom, 4.23 g/cm³", "Neighbours: Mn1 and Mn2 have 6 O at 2.05 to 2.25 Å [MnO₆ octahedron, angles 78 to 99°]. Mo1 and Mo2 have 4 O at 1.76 to 1.85 Å [MoO₄ tetrahedron, angles 105 to 119°]. O1 has 1 Mo at 1.85 Å and 3 Mn (1 at 2.23 and 2 at 2.25 Å). O2, O4 and O5 have 1 Mo at 1.76 to 1.77 Å and 1 Mn at 2.05 to 2.08 Å (Mo–O–Mn 154 to 165°). O3 has 1 Mo at 1.82 Å and 2 Mn at 2.12 and 2.18 Å. The shortest Mn–Mn distance is 3.34 Å and Mn–Mo 3.51 Å.", "Formation energy: −1.819 eV per atom, from antiferromagnetic γ-Mn (space group I4/mmm, not its usual form), bcc Mo (space group Im-3m) and O₂ molecules.", "D3's coefficients for Mn and Mo aren't steady in this crystal. As its lengths go from 85% to 102%, their change moves D3's energy by 192 meV per atom, by the program s-dftd3. In our tests of HSE06+D3, crystals in which it moved by over 8 meV per atom typically came out 2% larger in volume than in r²SCAN+rVV10, and others 3% smaller. So this cell and its energy may be false.", "Magnetism: antiferromagnetic, with no net moment. Spins are parallel out to 5.10 Å, and opposed in all of the Mn2–Mn2 pairs at 5.22 Å and in all of the Mn1–Mn1 pairs at 5.38 Å. The moments within atomic spheres, whose radii are about 0.4 of each atom's shortest bond and so grow with it, are Mn1 ±3.94, Mn2 ±3.93, Mo2 ±0.04 μB.", "This is the lowest state found from 22 collinear starts. On the structure relaxed from parallel spins, rougher runs with fewer k-points give the states these energies in meV per Mn, by the share of pairs that are opposed: this order (none of Mn1–Mn2 at 3.35 Å, none of Mn2–Mn2 at 5.11 Å and all at 5.23 Å), −25; none of Mn1–Mn2 at 3.35 Å, half of Mn2–Mn2 at 5.11 Å and all at 5.23 Å, −23; half of Mn1–Mn2 at 3.35 Å, half of Mn2–Mn2 at 5.11 Å and all at 5.23 Å, −23; all of Mn1–Mn2 at 3.35 Å, none of Mn2–Mn2 at 5.11 Å and all at 5.23 Å, −21; parallel, 0. With each relaxed and with the full k-points, this state lies 26 meV per Mn below parallel spins. The list leaves out further states, from −22 up.", "Band gap (revPBE+D3): 1.25 eV, indirect. The least direct gap is 1.31 eV. That is in the zone of the magnetic cell, which is twice as large as the crystal's primitive cell and folds its bands."], "on_the_method": {"caveats": ["D3's coefficients for Mn and Mo aren't steady in this crystal. As its lengths go from 85% to 102%, their change moves D3's energy by 192 meV per atom, by the program s-dftd3. In our tests of HSE06+D3, crystals in which it moved by over 8 meV per atom typically came out 2% larger in volume than in r²SCAN+rVV10, and others 3% smaller. So this cell and its energy may be false.", "D3's coefficients change steeply with this crystal's size, which may have given it a false cell, energy, modulus or magnetic order."]}}, "run_times": {"this_calculation": ["The learned potential PET-OMat, first guess at the structure, which DFT may not use (24 atoms): 8 s on 4 vCPUs (AMD EPYC).", "revPBE+D3 single point, 9 runs (24 atoms, spin-polarised): from 26 s (45 k-points, light settings) to 50 s (32 k-points) on 4 vCPUs (Intel Xeon), summing to 5.0 min.", "revPBE+D3 single point, 22 runs (spin-polarised): from 9 s (24 atoms, 45 k-points, light settings) to 82 s (24 atoms, 144 k-points) on 16 vCPUs, summing to 7.9 min.", "revPBE+D3 relaxation, 3 runs (spin-polarised): from 22 s (24 atoms, 60 k-points, 2 steps) to 47 s (48 atoms, 18 k-points, 6 steps) on 16 vCPUs (Intel Xeon), summing to 94 s.", "revPBE+D3 single point with band energies, 2 runs (48 atoms, 60 k-points, spin-polarised): 1.7 min (bands at 30 k-points) and 1.7 min (bands at 51 k-points) on 16 vCPUs (Intel Xeon).", "s-dftd3, D3 dispersion energies at several volumes (24 atoms): 2 s on 4 vCPUs (AMD EPYC).", "Together these used 3.8 vCPU-hours."]}}